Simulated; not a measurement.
{"formula": "MnAu2(CN)8·8H2O", "space_group": "P-1", "property": "Mössbauer parameters", "of": {"nucleus": "197Au"}, "method": {"name": "r²SCAN+rVV10", "program": "dft", "known_error": "Those of linear gold(I) were 11 to 38% too small, and those of square-planar gold(III) up to 1.9 mm/s off, most of all where the measured one is near zero. These runs use the DFT code's usual PAW data, as the ground state did."}, "notes": ["The hyperfine field rests on the calculated magnetic order, leaves out its orbital and dipolar parts, which can be as large, and isn't given as a value. It has hardly been tested at this nucleus, and may be several times off.", "Spin–orbit coupling is left out, which can move the gradients at and beside Au. In our tests it moved some heavy elements' by next to nothing, and Bi's in Bi₂Se₃ by over half.", "The gradients are those of the magnetic state, whose order, uneven filling of the orbitals or slight distortion can give a site a gradient or an asymmetry that the structure's symmetry forbids.", "The line was fitted to shifts from −1.47 to +2.45 mm/s, so one outside that range may be further off.", "The remaining notes are on the crystal's structure and ground state.", "Without a U, the gap in r²SCAN+rVV10 of a compound with moments on an open d shell can be several times too narrow.", "r²SCAN+rVV10 can choose the wrong magnetic order, or give one to a crystal that really has none."], "caution": "The crystal's structure or ground state is in some doubt; see the notes after the results.", "structure": {"cell": {"a": 6.407, "b": 8.312, "c": 10.249, "alpha": 93.72, "beta": 104.51, "gamma": 99.55}, "sites": [["Mn", "1a", 0, 0, 0], ["Au", "1f", 0.5, 0, 0.5], ["Au", "1g", 0, 0.5, 0.5], ["C", "2i", -0.0062, 0.5752, 0.3187], ["C", "2i", 0.0985, 0.7299, 0.5891], ["C", "2i", 0.3273, 0.0077, 0.3102], ["C", "2i", 0.4518, 0.2236, 0.5525], ["O", "2i", 0.0182, 0.2654, 0.0304], ["O", "2i", 0.267, 0.0325, 0.9073], ["O", "2i", 0.4015, 0.4519, 0.163], ["O", "2i", 0.4116, 0.7017, 1.0005], ["N", "2i", -0.0156, 0.6155, 0.2121], ["N", "2i", 0.1561, 0.8627, 0.6422], ["N", "2i", 0.2313, 0.0128, 0.1997], ["N", "2i", 0.427, 0.3536, 0.5842], ["H", "2i", 0.0207, 0.3113, 0.9441], ["H", "2i", 0.1479, 0.3315, 0.0973], ["H", "2i", 0.2436, 0.9958, 0.8118], ["H", "2i", 0.2618, 0.7226, 0.9729], ["H", "2i", 0.3928, 0.1251, 0.9355], ["H", "2i", 0.4058, 0.6181, 0.0641], ["H", "2i", 0.473, 0.497, 0.2566], ["H", "2i", 0.4997, 0.3931, 0.1265]], "relaxed_in": "r²SCAN+rVV10", "starting_structure": "a calculated one from the Materials Cloud three-dimensional crystals database, as copied in the data set Massive Atomic Diversity"}, "values": {"sites": {"Au1": {"isomer_shift_mm_per_s": null, "quadrupole_splitting_mm_per_s": 6.16, "Vzz_1e21_V_per_m2": 58.0, "asymmetry": 0.04, "Vzz_axis": "at 90° to its shortest bond (to C)", "contact_hyperfine_field_T": null}, "Au2": {"isomer_shift_mm_per_s": null, "quadrupole_splitting_mm_per_s": 6.53, "Vzz_1e21_V_per_m2": 61.5, "asymmetry": 0.04, "Vzz_axis": "at 90° to its shortest bond (to C)", "contact_hyperfine_field_T": null}}}, "ground_state": {"method": "r²SCAN+rVV10", "program": "dft", "energy_above_hull_meV_per_atom": 299, "magnetic_order": "ferromagnetic", "kind_of_order_is_decided_in_this_method": false}, "notes_on_the_results": {"notes": ["The parameters are for atoms at rest. Velocities are for the γ ray of 77.3 keV. The splitting has the sign of eQVzz, for the ground level's tabulated quadrupole moment Q of +547 mb (Stone, IAEA, INDC(NDS)-0833, 2021). A site's number counts its element's sites in the structure's order.", "At Au1 the isomer shift comes out as +3.85 mm/s.", "At Au1 the calculation gives a contact hyperfine field of −2.2 T, counted as positive along the crystal's net spin moment.", "At Au2 the isomer shift comes out as +3.94 mm/s.", "At Au2 the calculation gives a contact hyperfine field of zero.", "By Löwdin's projections in the DFT code, Au1's d orbitals hold 9.07 electrons, and dxy + dx²−y² − (dxz + dyz)/2 − dz² is −0.60, with z along the axis of Vzz; Au2's d orbitals hold 9.07 electrons, and dxy + dx²−y² − (dxz + dyz)/2 − dz² is −0.60, with z along the axis of Vzz. These counts move charge from anions to cations, so they compare only between sites with like neighbours, and to about 0.03 electron. A positive imbalance makes Vzz more positive, but uneven p orbitals, which aren't counted, often outweigh it.", "The isomer shift is against a source in Pt, from the density at the nucleus by a straight line that is fitted to the measured shifts of 12 sites. It misses those by nearly a fifth of their range, so the shift isn't given as a value.", "The remaining notes are on the crystal's structure and ground state.", "The magnetic order is undecided, since the lowest states are too close to rank with confidence."]}, "run_times": {"this_property": ["r²SCAN+rVV10 single point with electric field gradients (43 atoms, 96 k-points, spin-polarised): 1.9 min on 16 vCPUs (Intel Xeon).", "r²SCAN+rVV10 single point (43 atoms, 96 k-points, spin-polarised): 1.8 min on 16 vCPUs (AMD EPYC).", "Together these used 59 vCPU-minutes."]}}